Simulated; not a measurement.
{"formula": "Mn4AuGeC2", "space_group": "P-6m2", "property": "Bader charges", "method": {"name": "r²SCAN, with Bader's analysis of the density", "program": "our DFT code", "known_error": "In our tests on over 100 crystals, our DFT code's and VASP's mean charges of an element differed by 0.01 e in the median, and by about 0.3 e at most, in perchlorates, where our DFT code's match a calculation with all the electrons."}, "notes": ["Sites are numbered by element in the order of the structure's list, and are given only where an element's atoms differ by 0.05 e or more.", "A Bader charge is not an oxidation state: in a salt it's usually smaller, and in an alloy it also counts how the atoms share the space.", "Our own script averages the atoms' charges, and gives any maximum of the density on a bond between two like atoms of a non-metal or metalloid to those atoms.", "Electrons between the atoms, as in an electride, count as an atom's unless the density has a maximum there.", "The values leave out spin–orbit coupling.", "The remaining notes are on the crystal's structure and ground state.", "r²SCAN can give a metal moments that are too large, or that the real one lacks, and can choose the wrong order."], "caution": "The crystal's structure or ground state is in some doubt; see the notes after the results.", "values": {"mean_charges_e": {"Mn": 0.96, "Au": -0.64, "Ge": -0.46, "C": -1.38}, "charges_of_unlike_sites_e": {"Mn1": 0.9, "Mn2": 1.03}, "mean_basin_volumes_Å3": {"Mn": 9.4, "Au": 19.7, "Ge": 16.9, "C": 9.7}}, "structure": {"cell": {"a": 2.92, "c": 12.66}, "sites": [["Mn", "2g", 0, 0, 0.344], ["Mn", "2h", "1/3", "2/3", 0.1744], ["Au", "1a", 0, 0, 0], ["Ge", "1d", "1/3", "2/3", 0.5], ["C", "2i", "2/3", "1/3", 0.2577]], "relaxed_in": "r²SCAN", "starting_structure": "a calculated one from the Open Quantum Materials Database"}, "ground_state": {"method": "r²SCAN", "program": "our DFT code", "energy_above_hull_meV_per_atom": 125, "magnetic_order": "antiferromagnetic", "kind_of_order_is_decided_in_this_method": false}, "notes_on_the_results": {"notes": ["The remaining notes are on the crystal's structure and ground state.", "The magnetic order is undecided, since the lowest states are too close to rank with confidence."]}, "run_times": {"this_property": ["Our DFT code, r²SCAN single point with Bader charges (16 atoms, 578 k-points, spin-polarised): 46 s on 16 vCPUs (AMD EPYC)."]}}